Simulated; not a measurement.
{"formula": "C16H22Cl2N2O6PdS2", "space_group": "P-1", "property": "refractive index and optical absorption", "method": {"name": "r²SCAN+rVV10 by independent particles, moved to HSE06's gap, without excitons, local fields, phonons or spin–orbit coupling", "program": "dft", "known_error": "In our tests on three crystals of molecules or rare-gas atoms the refractive index was 6 to 9% too high, partly because their relaxed cells are denser than the measured ones."}, "notes": ["If this gap lies between the filled and the empty d levels of Pd, excitations within that shell can absorb light far below it.", "The onsets rest on HSE06's gap, which is too narrow in such crystals, and leave out excitons, which lower a real edge and so take back much of that error, or reverse it. In our two tests, that gap lay 0.3 and 0.4 eV above the measured edge of absorption.", "Coordinates of k are in the reciprocal axes of the conventional cell.", "The remaining notes are on the crystal's structure and ground state.", "In a crystal of molecules, the gap in r²SCAN+rVV10 was typically 35 to 45% narrower than by G₀W₀ in our tests."], "structure": {"cell": {"a": 4.607, "b": 9.832, "c": 12.41, "alpha": 105.46, "beta": 94.81, "gamma": 92.29}, "sites": [["N", "2i", 0.1899, 0.9955, 0.8582], ["H", "2i", 0.1003, 0.1647, 0.2401], ["H", "2i", 0.0932, 0.7462, 0.394], ["H", "2i", 0.2985, 0.6351, 0.7284], ["H", "2i", 0.27, 0.8321, 0.227], ["H", "2i", 0.3548, 0.553, 0.8941], ["H", "2i", 0.3249, 0.531, 0.5866], ["H", "2i", 0.384, 0.3732, 0.8982], ["H", "2i", 0.3061, 0.53, 0.1303], ["H", "2i", 0.3544, 0.4247, 0.3162], ["H", "2i", 0.4769, 0.9896, 0.4128], ["H", "2i", 0.4993, 0.154, 0.9438], ["Pd", "1a", 0, 0, 0], ["C", "2i", 0.0591, 0.8101, 0.5535], ["C", "2i", 0.0813, 0.9082, 0.7595], ["C", "2i", 0.1947, 0.9106, 0.6598], ["C", "2i", 0.4102, 0.5513, 0.6743], ["C", "2i", 0.4565, 0.4545, 0.8596], ["C", "2i", 0.42, 0.0859, 0.8621], ["C", "2i", 0.43, 0.0053, 0.6632], ["C", "2i", 0.4548, 0.9068, 0.2339], ["O", "2i", 0.0101, 0.3692, 0.7079], ["O", "2i", 0.1366, 0.2777, 0.4474], ["O", "2i", 0.1738, 0.8268, 0.4639], ["S", "2i", 0.3428, 0.3912, 0.7128], ["Cl", "2i", 0.0283, 0.2447, 0.0479]], "relaxed_in": "r²SCAN+rVV10", "starting_structure": "a measured one from the Crystallography Open Database"}, "values": {"refractive_index_at_long_wavelengths": 1.75, "electronic_permittivity": 3.05, "refractive_index_at_589_nm": 1.79, "refractive_index_at_589_nm_by_polarisation": {"at 42° from a": 1.61, "at 20° from c": 1.86, "at 48° from b": 1.88}, "birefringence_at_long_wavelengths": 0.241, "birefringence_at_589_nm": 0.264, "abbe_number": 25, "onset_of_direct_absorption_at_1_per_μm_eV": 3.93, "onset_above_band_gap_eV": 0.19, "onset_of_direct_absorption_at_10_per_μm_eV": 4.64, "direct_absorption_at_589_nm_per_μm": 0, "efficiency_of_an_ideal_solar_cell_0.5_μm_thick_by_direct_absorption_percent": 0.1}, "ground_state": {"method": "r²SCAN+rVV10", "program": "dft", "energy_above_hull_meV_per_atom": 232, "magnetic_order": "none"}, "notes_on_the_results": {"notes": ["Every transition is moved up by 1.16 eV, which makes the least direct gap 3.90 eV, as in HSE06. The band gap in HSE06 is 3.74 eV, and without phonons nothing is absorbed between the two.", "The transition across r²SCAN+rVV10's least direct gap, at the zone-boundary point k = (0, 0, 0.5), is forbidden or nearly so: its Kane energy 2|p|²/m is under 0.01 eV. The first transition at that point whose mean Kane energy is 1 eV or more lies 1.85 eV higher.", "Some polarisation reaches 1 per μm at 3.90 eV, and at 4.18 eV all of them do, a spread of 0.29 eV. The first polarisation lies at 34° from b and the last at 26° from c, 89° apart.", "Up to 11 eV, the mean ε₂, smoothed by 0.1 eV, has peaks of 0.95 at 4.7 eV and 4.7 at 5.8 eV.", "The remaining notes are on the crystal's structure and ground state.", "Its volume ends 8% smaller than in the measured structure from which it began. The calculation leaves out thermal and zero-point expansion."]}, "run_times": {"this_property": ["HSE06 single point with band energies (51 atoms, 20 k-points, bands at 7 k-points): 64 s on 32 vCPUs (Intel Xeon).", "r²SCAN+rVV10 single point with independent-particle optics (51 atoms, 36 k-points, 18-point k-mesh for the optics, 221 bands, k·p interpolation between the k-points): 33 s on 16 vCPUs (AMD EPYC).", "r²SCAN+rVV10 single point with independent-particle optics (51 atoms, 36 k-points, 1 k-point for the optics, 78 empty bands): 28 s on 16 vCPUs (AMD EPYC).", "Together these used 50 vCPU-minutes."]}}